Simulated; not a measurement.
{"formula": "Ca2Pd3AgSn4", "space_group": "P-4m2", "property": "orbital make-up of the electronic states", "method": {"name": "r²SCAN, with Löwdin's projections of the states", "program": "our DFT code", "known_error": "In our tests on 61 crystals, our DFT code and VASP agreed within 0.05 eV on a centre and 1 point on a share nine times in ten, but another choice of orbitals often changes a share by 10 to 60% of itself, and typically moves a centre by 0.1 eV, or by 0.3 for an early metal's d and 0.7 for a metal's p."}, "notes": ["Our DFT code projects the states on free atoms' orbitals, made orthogonal by Löwdin's method, and our own script averages over energy, so counts and shares are approximate.", "A shell's centre is the mean energy of the middle 80% of its filled states, over all its element's atoms, and its marks are the means around their 10% and 90% points. Its count includes its share of the bonds, so a formally empty shell has one too.", "Energies are from the Fermi level, and states are counted down to −12 eV, or −17 for Sn 5s and Sn 5p. A shell may have gaps between its marks, so its centre is a mean and needn't be a level. Weight in a distant band can pull a mark far out, and the centre too.", "Densities of states are of both spins, and are converged to about 5%, except beside narrow peaks and in dips. Those at the Fermi level are averaged over about 0.1 eV, so beside a steep edge they take in its tail.", "The rest of the states lies in shells that aren't named, such as most elements' outer s, or in no orbital, as between the atoms. Most metals' empty p shells aren't projected on, so their neighbours' counts and shares take in part of that weight.", "The empty d shell of Ca is projected on for the shares, and not for the counts.", "The d shell of Ca is wide enough to take in part of the neighbours' states, so its weight at the Fermi level can be too high.", "These states are calculated without spin–orbit coupling, which would split Sn 5p."], "structure": {"cell": {"a": 4.54, "c": 11.022}, "sites": [["Ca", "2g", 0, 0.5, 0.2457], ["Pd", "1a", 0, 0, 0], ["Pd", "2g", 0, 0.5, 0.6301], ["Ag", "1b", 0.5, 0.5, 0], ["Sn", "1c", 0.5, 0.5, 0.5], ["Sn", "1d", 0, 0, 0.5], ["Sn", "2g", 0, 0.5, 0.8662]], "relaxed_in": "r²SCAN", "starting_structure": "a calculated one from the Alexandria database"}, "values": {"filled_shells": {"Pd 4d": {"electrons_per_atom": 9.4, "centre_eV": -3.36, "lower_mark_eV": -4.7, "upper_mark_eV": -2.0}, "Ag 4d": {"electrons_per_atom": 9.8, "centre_eV": -5.37, "lower_mark_eV": -5.9, "upper_mark_eV": -4.2}, "Sn 5s": {"electrons_per_atom": 1.5, "centre_eV": -7.59, "lower_mark_eV": -9.5, "upper_mark_eV": -2.2}, "Sn 5p": {"electrons_per_atom": 3.1, "centre_eV": -2.82, "lower_mark_eV": -5.9, "upper_mark_eV": -0.4}}, "states_at_the_fermi_level_per_eV_per_atom": 0.42, "mean_states_per_eV_per_atom_in_ranges_from_the_fermi_level": {"−1.5 to 0 eV": 0.5, "−0.3 to 0 eV": 0.46, "0 to 0.3 eV": 0.45, "0 to 1.5 eV": 0.37}, "shares_at_the_fermi_level_percent": {"Sn 5p": 50, "Ca 3d": 18, "Pd 4d": 16, "Sn 5s": 5, "Ag 4d": 2, "the rest": 9}, "states_at_the_fermi_level_per_eV_per_atom_of_its_element": {"Ca 3d": 0.37, "Pd 4d": 0.23, "Ag 4d": 0.084, "Sn 5s": 0.055, "Sn 5p": 0.53}}, "ground_state": {"method": "r²SCAN", "program": "our DFT code", "energy_above_hull_meV_per_atom": 44, "magnetic_order": "none"}, "notes_on_the_results": {"notes": ["Within 1.5 eV of the Fermi level the density of states, per eV and atom and averaged over about 0.1 eV, is highest (0.52) at −0.65 eV. Within 1.5 eV of the Fermi level it is lowest (0.31) at +1.25 eV."]}, "run_times": {"this_property": ["Our DFT code, r²SCAN single point with density of states, 2 runs (10 atoms, 256 k-points, 1,350-point k-mesh for the density of states): 36 s each on 16 vCPUs (AMD EPYC).", "Of these, the runs added for the analysis of the shells (methods run: r²SCAN) used 9.6 vCPU-minutes.", "Of these, the runs added for the analysis of the Fermi level (methods run: r²SCAN) used 9.6 vCPU-minutes.", "A calculation may also rest on runs that weren't added for it."]}}